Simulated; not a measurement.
{"formula": "Zr3O3N2", "space_group": "Cm", "property": "Raman spectrum", "method": {"name": "harmonic modes at Γ, from force constants, Born charges and Raman tensors by perturbation theory in r²SCAN, with Placzek's formula for a powder's areas at 532 nm and 300 K, off resonance", "program": "The DFT code, with our own scripts for the modes, their symmetries and their areas", "known_error": "In our tests on 40 insulators, half of 110 measured Raman lines were met within 1.4%, and nine in ten within 7%; the line of largest area was the one that is measured strongest in 8 of 10 crystals (whose spectra we took from memory), and no efficiency was set against a measured one."}, "notes": ["Strongest means of largest area. Widths aren't calculated, and a narrow line may stand taller.", "Only a few kinds of bond are examined in naming a mode's motion, so it may also stretch others.", "Stability away from Γ wasn't calculated.", "The remaining notes are on the crystal's structure and ground state.", "The gap in r²SCAN is typically 20 to 30% too narrow, by our tests."], "caution": "Some of these results are doubtful; see the notes after them.", "structure": {"cell": {"a": 10.695, "b": 4.01, "c": 10.71, "beta": 90.59}, "sites": [["Zr", "2a", 0, 0, 0], ["Zr", "2a", 0.0063, 0, 0.3839], ["Zr", "2a", 0.045, 0, 0.6924], ["Zr", "2a", 0.6716, 0, 0.193], ["Zr", "2a", 0.7194, 0, 0.5], ["Zr", "2a", 0.7266, 0, 0.8834], ["O", "2a", 0.1098, 0, 0.1952], ["O", "2a", 0.171, 0, 0.8634], ["O", "2a", 0.6166, 0, 0.7005], ["O", "2a", 0.8183, 0, 0.3289], ["O", "2a", 0.8206, 0, 0.0631], ["O", "2a", 0.9075, 0, 0.5561], ["N", "2a", 0.1601, 0, 0.5226], ["N", "2a", 0.565, 0, 0.3633], ["N", "2a", 0.5686, 0, 0.0188], ["N", "2a", 0.9092, 0, 0.8292]], "relaxed_in": "r²SCAN", "starting_structure": "a calculated one from the Materials Project"}, "values": {"lines_allowed_by_symmetry": 45, "strongest_line_cm-1": 641, "strongest_line_percent_of_area": 12, "strongest_line_efficiency_1e-9_per_cm_per_sr": 250, "total_efficiency_1e-9_per_cm_per_sr": 2100, "lines": [{"frequency_cm-1": 110, "symmetry": "A″", "area_percent_of_strongest": 2, "kinetic_energy_and_motion": "Zr 77%, O 17%"}, {"frequency_cm-1": 113, "symmetry": "A′", "area_percent_of_strongest": 2, "kinetic_energy_and_motion": "Zr 81%"}, {"frequency_cm-1": 116, "symmetry": "A″", "area_percent_of_strongest": 3, "kinetic_energy_and_motion": "Zr 79%, O 20%"}, {"frequency_cm-1": 132, "symmetry": "A′", "area_percent_of_strongest": 7, "kinetic_energy_and_motion": "Zr 88%"}, {"frequency_cm-1": 137, "symmetry": "A″", "area_percent_of_strongest": 6, "kinetic_energy_and_motion": "O 59%, N 21%, Zr 20%"}, {"frequency_cm-1": 159, "symmetry": "A′", "area_percent_of_strongest": 8, "kinetic_energy_and_motion": "Zr 97%"}, {"frequency_cm-1": 163, "symmetry": "A″", "area_percent_of_strongest": 20, "kinetic_energy_and_motion": "Zr 81%, O 16%"}, {"frequency_cm-1": 170, "symmetry": "A″", "area_percent_of_strongest": 45, "kinetic_energy_and_motion": "Zr 59%, O 33%"}, {"frequency_cm-1": 186, "symmetry": "A′", "area_percent_of_strongest": 9, "kinetic_energy_and_motion": "Zr 85%"}, {"frequency_cm-1": 189, "symmetry": "A″", "area_percent_of_strongest": 23, "kinetic_energy_and_motion": "Zr 77%, O 19%"}, {"frequency_cm-1": 198, "symmetry": "A′", "area_percent_of_strongest": 23, "kinetic_energy_and_motion": "Zr 93%"}, {"frequency_cm-1": 209, "symmetry": "A″", "area_percent_of_strongest": 88, "kinetic_energy_and_motion": "Zr 73%, O 26%"}, {"frequency_cm-1": 223, "symmetry": "A′", "area_percent_of_strongest": 5, "kinetic_energy_and_motion": "Zr 81%, O 17%"}, {"frequency_cm-1": 226, "symmetry": "A′", "area_percent_of_strongest": 13, "kinetic_energy_and_motion": "Zr 77%, O 18%"}, {"frequency_cm-1": 231, "symmetry": "A″", "area_percent_of_strongest": 1, "kinetic_energy_and_motion": "O 77%"}, {"frequency_cm-1": 261, "symmetry": "A″", "area_percent_of_strongest": 1, "kinetic_energy_and_motion": "N 55%, O 35%"}, {"frequency_cm-1": 269, "symmetry": "A′", "area_percent_of_strongest": 8, "kinetic_energy_and_motion": "Zr 85%"}, {"frequency_cm-1": 284, "symmetry": "A′", "area_percent_of_strongest": 6, "kinetic_energy_and_motion": "O 51%, Zr 34%; stretches Zr–O"}, {"frequency_cm-1": 295, "symmetry": "A′", "area_percent_of_strongest": 28, "kinetic_energy_and_motion": "Zr 70%, O 27%"}, {"frequency_cm-1": 299, "symmetry": "A′", "area_percent_of_strongest": 36, "kinetic_energy_and_motion": "O 55%, Zr 41%; stretches Zr–O"}, {"frequency_cm-1": 316, "symmetry": "A′", "area_percent_of_strongest": 23, "kinetic_energy_and_motion": "O 66%, Zr 22%; stretches Zr–O"}, {"frequency_cm-1": 328, "symmetry": "A′", "area_percent_of_strongest": 9, "kinetic_energy_and_motion": "O 68%, Zr 19%; stretches Zr–O"}, {"frequency_cm-1": 362, "symmetry": "A′", "area_percent_of_strongest": 6, "kinetic_energy_and_motion": "Zr 55%, O 44%"}, {"frequency_cm-1": 380, "symmetry": "A′", "area_percent_of_strongest": 7, "kinetic_energy_and_motion": "O 59%, Zr 24%, N 17%; stretches Zr–O"}, {"frequency_cm-1": 396, "symmetry": "A′", "area_percent_of_strongest": 16, "kinetic_energy_and_motion": "O 76%; stretches Zr–O"}, {"frequency_cm-1": 409, "symmetry": "A′", "area_percent_of_strongest": 26, "kinetic_energy_and_motion": "O 75%, N 16%; stretches Zr–O"}, {"frequency_cm-1": 435, "symmetry": "A″", "area_percent_of_strongest": 4, "kinetic_energy_and_motion": "O 63%, N 24%; stretches Zr–O"}, {"frequency_cm-1": 445, "symmetry": "A′", "area_percent_of_strongest": 6, "kinetic_energy_and_motion": "O 78%, N 15%; stretches Zr–O"}, {"frequency_cm-1": 463, "symmetry": "A′", "area_percent_of_strongest": 29, "kinetic_energy_and_motion": "O 54%, N 36%; stretches Zr–O"}, {"frequency_cm-1": 473, "symmetry": "A′", "area_percent_of_strongest": 12, "kinetic_energy_and_motion": "O 52%, N 38%; stretches Zr–O"}, {"frequency_cm-1": 474, "symmetry": "A″", "area_percent_of_strongest": 17, "kinetic_energy_and_motion": "O 70%, N 23%; stretches Zr–O"}, {"frequency_cm-1": 501, "symmetry": "A′", "area_percent_of_strongest": 17, "kinetic_energy_and_motion": "N 53%, O 40%; stretches Zr–O and Zr–N"}, {"frequency_cm-1": 514, "symmetry": "A′", "area_percent_of_strongest": 52, "kinetic_energy_and_motion": "O 55%, N 41%; stretches Zr–O"}, {"frequency_cm-1": 515, "symmetry": "A″", "area_percent_of_strongest": 16, "kinetic_energy_and_motion": "N 63%, O 29%; stretches Zr–N"}, {"frequency_cm-1": 530, "symmetry": "A′", "area_percent_of_strongest": 44, "kinetic_energy_and_motion": "N 56%, O 41%; stretches Zr–N and Zr–O"}, {"frequency_cm-1": 534, "symmetry": "A′", "area_percent_of_strongest": 9, "kinetic_energy_and_motion": "N 78%, O 19%; stretches Zr–N"}, {"frequency_cm-1": 566, "symmetry": "A′", "area_percent_of_strongest": 24, "kinetic_energy_and_motion": "N 75%, O 22%; stretches Zr–N"}, {"frequency_cm-1": 579, "symmetry": "A″", "area_percent_of_strongest": 12, "kinetic_energy_and_motion": "O 60%, N 38%; stretches Zr–O and Zr–N"}, {"frequency_cm-1": 595, "symmetry": "A″", "area_percent_of_strongest": 47, "kinetic_energy_and_motion": "N 58%, O 40%; stretches Zr–N and Zr–O"}, {"frequency_cm-1": 641, "symmetry": "A″", "area_percent_of_strongest": 100, "kinetic_energy_and_motion": "N 77%, O 22%; stretches Zr–N"}, {"frequency_cm-1": 642, "symmetry": "A′", "area_percent_of_strongest": 23, "kinetic_energy_and_motion": "O 51%, N 45%; stretches Zr–O and Zr–N"}, {"frequency_cm-1": 671, "symmetry": "A′", "area_percent_of_strongest": 6, "kinetic_energy_and_motion": "N 73%, O 22%; stretches Zr–N"}, {"frequency_cm-1": 709, "symmetry": "A′", "area_percent_of_strongest": 3, "kinetic_energy_and_motion": "O 68%, N 28%; stretches Zr–O"}, {"frequency_cm-1": 720, "symmetry": "A′", "area_percent_of_strongest": 2, "kinetic_energy_and_motion": "O 59%, N 37%; stretches Zr–O"}, {"frequency_cm-1": 794, "symmetry": "A′", "area_percent_of_strongest": 3, "kinetic_energy_and_motion": "N 83%; stretches Zr–N"}], "optical_modes_by_where_symmetry_allows_them": {"Raman and infrared": "30A′ + 15A″"}, "mean_electronic_permittivity": 5.4}, "ground_state": {"method": "r²SCAN", "program": "dft", "energy_above_hull_meV_per_atom": 37, "magnetic_order": "none"}, "notes_on_the_results": {"notes": ["The line at 209 cm⁻¹ is 88% as strong as the strongest, so a small error could make them change places.", "A spectrum might not resolve the strongest and the line at 642.4 cm⁻¹. As one line, they would have an efficiency of 300 × 10⁻⁹ per cm and steradian, but only vibrations that symmetry makes equal count as one line here.", "In the vibration at 641 cm⁻¹, with the largest move of an atom taken as 0.1 Å, the first-order changes of length include −0.05 to +0.05 Å for Zr–O (2.04 to 2.42 Å long, and changing most at 2.11) and −0.10 to +0.10 Å for Zr–N (2.04 to 2.24 Å long, and changing most at 2.11).", "For the three strongest lines, the sites with at least 15% of the kinetic energy are: N2 (50%), N1 (22%) and O1 (16%) in the A″ line at 641 cm⁻¹; Zr2 (30%) and Zr5 (21%) in the A″ line at 209 cm⁻¹; N2 (21%) and O6 (18%) in the A′ line at 514 cm⁻¹. An element's sites are numbered in the structure's order.", "Polar modes are given at their transverse frequencies, with only the Raman area that is scattered within about 15 cm⁻¹ of those. Their longitudinal and oblique waves scatter at other frequencies, up to 849 cm⁻¹, and are left out of the lines, the total and the shares.", "The remaining notes are on the crystal's structure and ground state.", "Another structure of this formula, one from the Materials Project in space group Cm too but with its atoms arranged differently, lies 34 meV per atom below the crystal."]}, "run_times": {"this_property": ["r²SCAN DFPT Γ-point phonons, permittivity and Born charges with their ground state (16 atoms, 48 k-points, further k-points of its own for the field's response): 50 s on 16 vCPUs (AMD EPYC).", "r²SCAN DFPT Raman tensors and χ⁽²⁾ with their ground state (16 atoms, 12 k-points, 96-point k-mesh for the density and further k-points of its own for the field's response): 96 s on 16 vCPUs (AMD EPYC).", "Together these used 39 vCPU-minutes."]}}